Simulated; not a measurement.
{"material": "amorphous AlBN₂ on InGaAs₂", "family": "amorphous insulators on silicon, germanium and other cubic channels", "design": {"channel": "InGaAs2", "host": "B", "guest": "Al", "share": 0.5, "nitrogen": 1}, "what": "one cell of amorphous AlBN₂", "formula": "Al37B37N74", "method": "Quenched from the melt with the learned potential PET-MAD, which also gave the vibrations, and relaxed with its cell in r²SCAN (our DFT code). The gap with vibrations is from one snapshot, so its difference from the gap at rest is noisy. A gap is at Γ. It passes over one filled level for every 20 anions, and up to as many empty ones that are spread over fewer than ten atoms. The optical permittivity is from r²SCAN in VASP.", "check_against_measurements": {"summary": "This method failed its check, against internal photoemission from one group on 12 channels and photoemission from seven groups on silicon. Between channels, a change in the insulator's conduction edge over the channel's valence edge was 0.68 eV off (root mean square), where 0.5 was allowed and predicting no change gives 0.70. A change of insulator was 0.69 eV off for electrons, against 0.64, and 0.87 for holes, against 0.92. Without silica, both were about twice as far off as predicting no change. Against internal photoemission, the conduction edges of insulators other than silica lay 0.5 eV too low on silicon, on average, and 0.5 eV too high on germanium. Barriers for holes were 0.7 eV too high on average, and Al₂O₃'s and HfO₂'s on silicon 0.9 to 2.3 eV too high. Nine of the alloy channels weren't compared, SiGe among them. The channel's gap, which the barrier for electrons subtracts, is unchecked, as are the density, the permittivity and the bonds.", "properties": {}}, "caveats": ["By our own rule, a cell is partly crystallised if its cations' strongest Bragg peak is over half a perfect crystal's. Glassy ones have 0.15 to 0.4 of it, and some lie between.", "The hybrid's gaps of these glasses can miss those of real films by about 2 eV either way. Silica's is 9.9 eV against a measured 8.9 (Afanas'ev and Stesmans, 2000)."], "quench_ps": 13.8, "partly_crystallised": false, "density_g_cm3": 2.469, "optical_permittivity_zz": 3.798, "gap_ev": {"r2scan": 3.271, "hse06": 4.124, "dielectric_dependent_pbe0": 4.975, "dielectric_dependent_pbe0_with_vibrations": 4.788}, "cations": {"Al": {"anions_around": 4.0, "median_bond_angstrom": 1.885}, "B": {"anions_around": 2.784, "median_bond_angstrom": 1.461}}, "largest_force_left_ev_angstrom": 0.052, "structure_from_learned_potential": {"lattice_angstrom": [[11.807, 0.0, 0.0], [0.0, 11.807, 0.0], [0.0, 0.0, 11.807]], "sites_fractional": [["B", 0.0399, 0.621, 0.0074], ["N", 0.3689, 0.7104, 0.6396], ["N", 0.8105, 0.3211, 0.8599], ["N", 0.1141, 0.9635, 0.896], ["B", 0.344, 0.1828, 0.4123], ["N", 0.2395, 0.8522, 0.5178], ["Al", 0.6527, 0.558, 0.0449], ["N", 0.4411, 0.7367, 0.2059], ["N", 0.0177, 0.1925, 0.8107], ["B", 0.7761, 0.7541, 0.5824], ["B", 0.5722, 0.6728, 0.8838], ["Al", 0.1077, 0.801, 0.8621], ["N", 0.5801, 0.5318, 0.6442], ["N", 0.028, 0.8257, 0.493], ["N", 0.7458, 0.3799, 0.6611], ["B", 0.5276, 0.3945, 0.8785], ["N", 0.034, 0.0137, 0.6433], ["N", 0.8478, 0.0197, 0.4671], ["Al", 0.2829, 0.5942, 0.27], ["B", 0.1932, 0.9068, 0.1835], ["N", 0.7278, 0.5799, 0.1848], ["N", 0.6205, 0.1775, 0.2462], ["Al", 0.3192, 0.8611, 0.6531], ["Al", 0.2503, 0.6838, 0.5334], ["B", 0.7625, 0.288, 0.752], ["Al", 0.774, 0.8837, 0.9865], ["B", 0.4236, 0.6732, 0.4117], ["N", 0.8363, 0.6105, 0.7657], ["Al", 0.0569, 0.2811, 0.6943], ["N", 0.3174, 0.6234, 0.4131], ["B", 0.6294, 0.1831, 0.6595], ["N", 0.8492, 0.9851, 0.8143], ["B", 0.2377, 0.9434, 0.8651], ["Al", 0.7182, 0.0651, 0.848], ["N", 0.776, 0.2555, 0.4066], ["Al", 0.3942, 0.4527, 0.073], ["Al", 0.542, 0.0574, 0.3265], ["B", 0.9823, 0.4394, 0.0915], ["N", 0.2425, 0.5678, 0.8029], ["N", 0.0181, 0.733, 0.7575], ["N", 0.4294, 0.9716, 0.6473], ["N", 0.3225, 0.449, 0.226], ["N", 0.9452, 0.1416, 0.0502], ["Al", 0.518, 0.6729, 0.6782], ["Al", 0.1983, 0.3461, 0.2829], ["N", 0.6885, 0.8279, 0.1023], ["N", 0.5533, 0.0059, 0.8316], ["Al", 0.1142, 0.0484, 0.3091], ["B", 0.8209, 0.874, 0.7668], ["Al", 0.9959, 0.2423, 0.1809], ["Al", 0.8966, 0.1594, 0.4301], ["Al", 0.6018, 0.8374, 0.4512], ["N", 0.9156, 0.3724, 0.1671], ["N", 0.4529, 0.7993, 0.4087], ["N", 0.0131, 0.4321, 0.756], ["N", 0.408, 0.0713, 0.4086], ["N", 0.1198, 0.0185, 0.4585], ["Al", 0.4169, 0.2382, 0.0236], ["Al", 0.6212, 0.5944, 0.5096], ["B", 0.2814, 0.1239, 0.9251], ["B", 0.2568, 0.2833, 0.5889], ["Al", 0.6076, 0.0727, 0.1022], ["Al", 0.0062, 0.7104, 0.6037], ["N", 0.0723, 0.9491, 0.186], ["Al", 0.1503, 0.4975, 0.6929], ["B", 0.5707, 0.2893, 0.2105], ["N", 0.9056, 0.803, 0.2441], ["B", 0.7378, 0.0081, 0.4549], ["N", 0.6487, 0.7401, 0.5683], ["N", 0.674, 0.6367, 0.9151], ["B", 0.7199, 0.3848, 0.9094], ["N", 0.0196, 0.3848, 0.9761], ["N", 0.2519, 0.8468, 0.0948], ["N", 0.1755, 0.6699, 0.192], ["B", 0.9542, 0.8874, 0.1742], ["B", 0.4623, 0.0416, 0.9114], ["B", 0.2489, 0.5164, 0.9029], ["Al", 0.9658, 0.737, 0.3741], ["Al", 0.3845, 0.885, 0.1751], ["N", 0.0154, 0.177, 0.3259], ["N", 0.5324, 0.617, 0.3734], ["B", 0.0657, 0.0825, 0.5496], ["Al", 0.1685, 0.3372, 0.0224], ["N", 0.104, 0.3667, 0.4039], ["B", 0.0052, 0.4621, 0.8788], ["N", 0.4906, 0.1072, 0.0066], ["B", 0.4687, 0.6598, 0.1284], ["Al", 0.3343, 0.9227, 0.4071], ["B", 0.1283, 0.8992, 0.4942], ["Al", 0.9396, 0.2544, 0.9256], ["N", 0.4631, 0.3135, 0.1593], ["N", 0.827, 0.8435, 0.6468], ["B", 0.5267, 0.7373, 0.3086], ["N", 0.3307, 0.2674, 0.3295], ["N", 0.6245, 0.4174, 0.8233], ["B", 0.6976, 0.2619, 0.3173], ["Al", 0.0445, 0.0072, 0.0329], ["Al", 0.6462, 0.5242, 0.3057], ["B", 0.4987, 0.9838, 0.7344], ["N", 0.4456, 0.3661, 0.9444], ["N", 0.78, 0.7979, 0.8533], ["N", 0.1059, 0.723, 0.9992], ["B", 0.836, 0.5647, 0.4875], ["N", 0.7365, 0.0557, 0.0101], ["Al", 0.051, 0.5043, 0.453], ["B", 0.1821, 0.7419, 0.0921], ["N", 0.2558, 0.8384, 0.8017], ["N", 0.5499, 0.1933, 0.5877], ["Al", 0.7824, 0.3788, 0.5019], ["N", 0.2666, 0.9546, 0.269], ["Al", 0.9963, 0.0443, 0.787], ["N", 0.8601, 0.684, 0.5112], ["N", 0.2526, 0.4687, 0.0029], ["N", 0.4799, 0.703, 0.8307], ["B", 0.6421, 0.448, 0.7032], ["B", 0.7654, 0.6786, 0.8399], ["N", 0.6532, 0.3676, 0.2621], ["N", 0.1973, 0.3498, 0.6558], ["N", 0.5352, 0.9592, 0.1953], ["N", 0.1408, 0.282, 0.1591], ["N", 0.629, 0.9891, 0.4383], ["B", 0.0583, 0.259, 0.423], ["N", 0.0298, 0.6004, 0.3318], ["Al", 0.8745, 0.4773, 0.6945], ["N", 0.0215, 0.5556, 0.1102], ["N", 0.902, 0.9361, 0.0682], ["N", 0.9098, 0.4757, 0.5328], ["B", 0.3804, 0.3416, 0.2505], ["Al", 0.9286, 0.9305, 0.5668], ["N", 0.712, 0.1795, 0.7402], ["N", 0.0237, 0.2057, 0.5352], ["B", 0.9508, 0.6478, 0.8077], ["N", 0.7324, 0.5164, 0.4379], ["N", 0.2636, 0.221, 0.9711], ["N", 0.4957, 0.5718, 0.0669], ["B", 0.8564, 0.0548, 0.0497], ["B", 0.07, 0.6053, 0.2156], ["N", 0.6407, 0.7917, 0.2983], ["N", 0.7036, 0.4154, 0.022], ["Al", 0.4332, 0.1055, 0.5622], ["N", 0.9884, 0.5787, 0.9046], ["Al", 0.7648, 0.7349, 0.2057], ["Al", 0.7757, 0.4228, 0.1561], ["Al", 0.3292, 0.6956, 0.7916], ["N", 0.1206, 0.5977, 0.5722], ["B", 0.623, 0.8659, 0.1941], ["N", 0.3306, 0.0255, 0.888], ["N", 0.3101, 0.2014, 0.5314]]}, "structure_after_r2scan": {"lattice_angstrom": [[11.754, 0.064, 0.024], [0.064, 11.787, -0.037], [0.024, -0.037, 11.823]], "sites_fractional": [["B", 0.0368, 0.6234, 0.0071], ["N", 0.3694, 0.7086, 0.6392], ["N", 0.8082, 0.3149, 0.8606], ["N", 0.1153, 0.9649, 0.8969], ["B", 0.3437, 0.1825, 0.4124], ["N", 0.2397, 0.8533, 0.5185], ["Al", 0.6516, 0.5573, 0.0437], ["N", 0.4486, 0.7398, 0.2056], ["N", 0.0227, 0.1926, 0.8113], ["B", 0.7752, 0.754, 0.5828], ["B", 0.5718, 0.675, 0.886], ["Al", 0.1078, 0.8019, 0.862], ["N", 0.5813, 0.5317, 0.6444], ["N", 0.0286, 0.8257, 0.4943], ["N", 0.7477, 0.3789, 0.6619], ["B", 0.5254, 0.3932, 0.8765], ["N", 0.0372, 0.0132, 0.6419], ["N", 0.8487, 0.0186, 0.4668], ["Al", 0.2731, 0.5899, 0.2735], ["B", 0.1954, 0.9063, 0.1823], ["N", 0.7264, 0.5796, 0.1837], ["N", 0.6219, 0.1769, 0.2464], ["Al", 0.3207, 0.8606, 0.6523], ["Al", 0.2501, 0.6838, 0.5342], ["B", 0.7623, 0.2856, 0.7509], ["Al", 0.7726, 0.8824, 0.9892], ["B", 0.4228, 0.6756, 0.41], ["N", 0.8363, 0.613, 0.7636], ["Al", 0.0573, 0.2816, 0.6946], ["N", 0.3165, 0.6269, 0.4111], ["B", 0.627, 0.1837, 0.6585], ["N", 0.8536, 0.9865, 0.811], ["B", 0.2391, 0.9439, 0.8641], ["Al", 0.7202, 0.0649, 0.8459], ["N", 0.7766, 0.2542, 0.4065], ["Al", 0.3934, 0.4525, 0.0731], ["Al", 0.5429, 0.0571, 0.3271], ["B", 0.9803, 0.4412, 0.092], ["N", 0.2423, 0.5691, 0.8053], ["N", 0.0183, 0.7341, 0.7577], ["N", 0.4303, 0.9716, 0.647], ["N", 0.3198, 0.4482, 0.2262], ["N", 0.944, 0.1409, 0.0504], ["Al", 0.5191, 0.6734, 0.6792], ["Al", 0.1979, 0.3434, 0.2823], ["N", 0.6892, 0.8268, 0.1044], ["N", 0.5556, 0.0043, 0.8308], ["Al", 0.1164, 0.0474, 0.3073], ["B", 0.8221, 0.8753, 0.767], ["Al", 0.9958, 0.2417, 0.1807], ["Al", 0.8983, 0.1575, 0.4307], ["Al", 0.6015, 0.8382, 0.4529], ["N", 0.9151, 0.374, 0.1684], ["N", 0.4525, 0.8009, 0.4089], ["N", 0.0119, 0.4332, 0.7569], ["N", 0.4083, 0.0713, 0.409], ["N", 0.1179, 0.0177, 0.4561], ["Al", 0.4165, 0.2362, 0.023], ["Al", 0.6202, 0.5939, 0.5096], ["B", 0.2788, 0.1237, 0.9228], ["B", 0.2565, 0.2849, 0.5886], ["Al", 0.6076, 0.0702, 0.1014], ["Al", 0.0057, 0.7104, 0.6041], ["N", 0.073, 0.9479, 0.1849], ["Al", 0.1504, 0.4992, 0.6952], ["B", 0.5713, 0.2889, 0.2107], ["N", 0.9076, 0.8014, 0.2443], ["B", 0.7378, 0.009, 0.4562], ["N", 0.6478, 0.7397, 0.569], ["N", 0.6747, 0.6377, 0.9153], ["B", 0.7186, 0.3817, 0.9096], ["N", 0.017, 0.3861, 0.9766], ["N", 0.2549, 0.8438, 0.0949], ["N", 0.1732, 0.6705, 0.1903], ["B", 0.9547, 0.8853, 0.1737], ["B", 0.4636, 0.0408, 0.91], ["B", 0.2472, 0.5174, 0.9051], ["Al", 0.9676, 0.7376, 0.3753], ["Al", 0.3865, 0.8851, 0.1748], ["N", 0.0166, 0.1773, 0.3256], ["N", 0.5325, 0.6181, 0.3732], ["B", 0.0664, 0.0822, 0.5481], ["Al", 0.1673, 0.337, 0.0218], ["N", 0.1065, 0.3649, 0.4056], ["B", 0.0024, 0.4635, 0.8799], ["N", 0.4897, 0.1038, 0.0073], ["B", 0.4687, 0.6603, 0.1285], ["Al", 0.3345, 0.923, 0.407], ["B", 0.1279, 0.8999, 0.4955], ["Al", 0.9402, 0.2533, 0.9253], ["N", 0.4641, 0.3136, 0.1584], ["N", 0.8245, 0.8446, 0.6466], ["B", 0.5293, 0.7374, 0.3091], ["N", 0.3323, 0.268, 0.3304], ["N", 0.6236, 0.4169, 0.8231], ["B", 0.6984, 0.2616, 0.3179], ["Al", 0.0433, 0.006, 0.0336], ["Al", 0.6465, 0.5246, 0.3055], ["B", 0.4996, 0.9824, 0.7344], ["N", 0.4452, 0.3636, 0.9438], ["N", 0.78, 0.8004, 0.8539], ["N", 0.1027, 0.7255, 0.9994], ["B", 0.8375, 0.5647, 0.4862], ["N", 0.7367, 0.0544, 0.0081], ["Al", 0.0537, 0.5035, 0.4547], ["B", 0.1813, 0.7414, 0.0905], ["N", 0.2557, 0.8387, 0.8007], ["N", 0.5442, 0.2, 0.5913], ["Al", 0.7848, 0.3786, 0.5016], ["N", 0.2665, 0.9563, 0.2684], ["Al", 0.0003, 0.0445, 0.7861], ["N", 0.8608, 0.6839, 0.5109], ["N", 0.2503, 0.4684, 0.0042], ["N", 0.4802, 0.7057, 0.831], ["B", 0.6427, 0.4474, 0.7035], ["B", 0.7649, 0.6811, 0.8391], ["N", 0.6524, 0.3675, 0.2631], ["N", 0.1979, 0.3518, 0.6571], ["N", 0.5361, 0.9592, 0.1968], ["N", 0.1409, 0.2807, 0.1581], ["N", 0.6285, 0.9903, 0.441], ["B", 0.0589, 0.2587, 0.4235], ["N", 0.0331, 0.5992, 0.3323], ["Al", 0.8747, 0.4787, 0.6928], ["N", 0.0167, 0.5582, 0.1098], ["N", 0.9016, 0.9342, 0.0685], ["N", 0.9111, 0.4754, 0.5321], ["B", 0.3801, 0.3416, 0.2503], ["Al", 0.9281, 0.9312, 0.5691], ["N", 0.713, 0.177, 0.7357], ["N", 0.0231, 0.2062, 0.5355], ["B", 0.9504, 0.6502, 0.8078], ["N", 0.7337, 0.5167, 0.4373], ["N", 0.264, 0.2212, 0.9704], ["N", 0.4931, 0.5726, 0.0642], ["B", 0.8557, 0.054, 0.0491], ["B", 0.0673, 0.6065, 0.2138], ["N", 0.6434, 0.7926, 0.3008], ["N", 0.7015, 0.4129, 0.0224], ["Al", 0.4327, 0.1064, 0.5631], ["N", 0.9845, 0.5807, 0.9053], ["Al", 0.7661, 0.7336, 0.2067], ["Al", 0.774, 0.4223, 0.1556], ["Al", 0.3296, 0.6958, 0.7911], ["N", 0.1214, 0.5973, 0.5733], ["B", 0.6239, 0.8651, 0.1963], ["N", 0.3314, 0.0259, 0.8847], ["N", 0.3061, 0.1995, 0.5308]]}, "run_times": ["r²SCAN and HSE06 on the channel's crystal in our DFT code (8 atoms): 279 s on 16 vCPUs (AMD EPYC).", "melt, quench and vibrations of the glass with PET-MAD, 6 runs (148 atoms): 2,502 to 3,909 s each on 4 vCPUs (AMD EPYC, Intel Xeon).", "r²SCAN relaxation of the glass in our DFT code, 6 runs (148 atoms): 142 to 265 s each on 16 vCPUs (AMD EPYC, Intel Xeon).", "levels of the glass in our DFT code, once with HSE06 and twice with dielectric-dependent PBE0, 6 runs (148 atoms): 156 to 377 s each on 16 vCPUs (AMD EPYC, Intel Xeon).", "melt and quench of the insulator on the channel with PET-MAD, 10 runs (308 atoms): 1,417 to 2,510 s each on 16 vCPUs (AMD EPYC).", "r²SCAN relaxation of the stack in our DFT code, 10 runs (308 atoms): 220 to 495 s each on 16 vCPUs (AMD EPYC, Intel Xeon)."]}